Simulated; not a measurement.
{"material": "amorphous Si₈₃H₁₀N₇ at 2.344 g/cm³", "nominal_atomic_percent": {"H": 10.0, "N": 7.0, "Si": 83.0}, "how_its_cells_were_made": "Learned potentials (NEPs) cooled 6 melts of about 106 atoms (starting temperature 1900 to 2400 K) at 4.7 to 81 K/ps, at the stated density. Of several coolings of each, the amorphous one of lowest energy was annealed by the learned potential PET-MAD. The amorphous ones were 4 from NEP89 and 2 from the NEP fitted to PBEsol. VASP, in r²SCAN+rVV10 without spin, then relaxed each glass's atoms at 0 K. Springs hindered gas molecules from forming while it was hot. The density is an input. So fast a quench leaves far more dangling bonds than a real film has, and the composition may really crystallise or unmix.", "cell": "Number 2 of 6. One cell's values scatter about the glass's.", "atoms_in_the_cell": {"H": 10, "N": 8, "Si": 88}, "structure": {"method": "A learned potential's quench, last relaxed in r²SCAN+rVV10 by our DFT code.", "cubic_cell_side_angstrom": 12.248, "positions_angstrom": {"H": [[0.85, 0.94, 1.15], [4.62, 4.61, 2.71], [5.55, 3.3, 11.02], [4.34, 3.9, 8.05], [0.58, 1.3, 10.34], [2.44, 3.67, 3.19], [10.02, 2.96, 0.3], [3.17, 2.17, 10.78], [2.82, 1.61, 1.87], [1.35, 0.02, 3.26]], "N": [[1.4, 9.74, 3.86], [5.6, 4.01, 10.29], [0.69, 10.61, 1.35], [5.01, 1.56, 8.96], [10.97, 3.02, 5.09], [8.88, 6.13, 7.85], [3.44, 11.33, 2.34], [10.71, 12.13, 0.81]], "Si": [[9.48, 0.07, 11.85], [12.0, 9.19, 0.87], [5.65, 8.98, 10.06], [10.17, 0.84, 2.17], [8.36, 1.04, 8.91], [11.02, 3.85, 6.61], [5.81, 0.04, 5.69], [4.52, 5.49, 10.63], [7.91, 8.36, 2.35], [1.27, 4.44, 2.67], [9.89, 3.55, 3.78], [7.16, 3.22, 1.31], [5.62, 3.47, 5.02], [10.2, 7.96, 1.92], [11.83, 7.64, 7.47], [7.07, 3.33, 6.87], [11.33, 0.34, 7.68], [1.87, 8.08, 3.5], [6.94, 10.52, 2.18], [11.76, 8.83, 10.79], [2.57, 10.46, 7.84], [11.09, 12.21, 4.14], [0.15, 10.38, 4.92], [1.76, 10.96, 2.68], [4.22, 10.23, 11.51], [1.07, 11.76, 6.61], [6.82, 7.47, 0.52], [7.8, 0.63, 2.6], [11.43, 4.35, 0.06], [7.5, 7.21, 7.76], [1.96, 2.55, 7.9], [0.35, 5.58, 6.57], [10.87, 8.76, 5.59], [11.56, 2.99, 2.2], [7.77, 8.73, 11.08], [0.77, 6.14, 4.29], [3.32, 1.39, 9.49], [8.77, 3.13, 9.9], [4.56, 10.08, 1.79], [0.15, 12.03, 0.51], [9.1, 5.6, 4.42], [3.91, 0.8, 2.49], [4.65, 10.56, 6.77], [9.89, 6.07, 0.48], [10.31, 6.32, 8.87], [6.35, 6.99, 5.74], [7.29, 4.91, 10.26], [8.25, 9.43, 7.97], [10.5, 9.7, 8.89], [7.74, 1.11, 6.65], [2.0, 1.56, 5.76], [6.95, 10.52, 4.55], [2.16, 5.44, 10.46], [2.67, 11.41, 9.99], [1.93, 8.18, 7.9], [1.34, 7.58, 1.25], [9.71, 0.07, 5.99], [5.42, 6.91, 8.97], [1.28, 5.36, 0.48], [8.9, 4.85, 6.67], [7.77, 10.78, 12.18], [5.5, 3.18, 8.62], [10.29, 11.85, 9.7], [8.73, 2.28, 12.1], [5.88, 1.21, 1.26], [1.62, 7.75, 10.2], [5.3, 8.97, 5.2], [9.8, 7.48, 10.82], [5.85, 12.0, 11.68], [10.92, 4.09, 9.88], [7.59, 2.77, 3.61], [6.21, 0.38, 9.49], [7.66, 5.33, 0.3], [12.23, 2.0, 4.4], [0.45, 12.04, 10.5], [7.17, 6.59, 3.61], [4.51, 5.62, 5.34], [3.03, 8.22, 12.06], [4.67, 6.62, 0.43], [8.93, 10.1, 5.86], [4.16, 8.24, 3.29], [1.99, 4.86, 8.14], [4.23, 1.54, 4.73], [4.97, 6.07, 2.8], [3.58, 6.45, 7.41], [6.22, 10.51, 8.46], [11.9, 2.56, 8.33], [10.85, 7.09, 4.0]]}}, "density": {"method": "It's an input.", "g_per_cm3": 2.34}, "pressure": {"method": "The static pressure at that density, in r²SCAN+rVV10 by our DFT code.", "known_error": "It was within 1.5 GPa of VASP's in 19 films. It depends on the quench, and isn't a prediction of a deposited film's stress.", "gpa": 0.4}, "thermal_conductivity": {"method": "Calculated by the harmonic theory of Allen and Feldman, in r²SCAN+rVV10 without spin, by our plane-wave PAW DFT code. That relaxed the cell's atoms again at its volume, to 0.003 eV/Å, and found its force constants by perturbation theory, at 500 eV and the k-point (¼, ¼, ¼). They were interpolated to 4×4×4 wavevectors. The long-ranged forces of the Born charges are left out in this cell, where the filled and empty levels at that k-point, which may be a defect's, lie within 0.5 eV, and the levels there are smeared by 0.05 eV. A mode's diffusivity sums its couplings to the others by the heat flux, and we gave that sum's delta function a Gaussian's standard deviation of 1.1 meV, which is four spacings of the lower half of the modes. The modes have Bose–Einstein statistics, and the structure is frozen at every temperature. Anharmonicity, the long free paths of sound waves, any electrons' heat and a film's interfaces are left out.", "known_error": "It failed its check, and can read far too low. For 17 films of silicon nitride, silicon and carbon at room temperature, it gave a median 0.7 of the measured value, and 0.4 to 1.0 for eight in ten. It told them apart no better than one constant does. Hydrogenated silicon came out at a third of the measured value, and a bulk diamond-like carbon at under a tenth. Three carbon films read 0.8 to 1.5 at room temperature, and 0.4 to 0.9 at 100 K.", "at_300_k_w_per_m_k": 0.674, "along_x_y_and_z_at_300_k_w_per_m_k": [0.724, 0.649, 0.648], "by_temperature_w_per_m_k": {"100 K": 0.403, "150 K": 0.532, "200 K": 0.605, "250 K": 0.647, "300 K": 0.674, "400 K": 0.703, "500 K": 0.718, "600 K": 0.726}}, "run_times": ["r²SCAN+rVV10 relaxation, perturbation theory and Allen–Feldman sums in our DFT code (106 atoms): 1,338 s on 16 vCPUs (AMD EPYC)."]}